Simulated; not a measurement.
{"subject": "a clean grain boundary", "material": "ZrO2 (monoclinic)", "boundary": "(-121) twin boundary", "method": "Plane-wave PAW DFT in our DFT code, at 0 K, without vibrations or spin–orbit coupling. The cell is a periodic bicrystal of 162 atoms, with two equivalent boundaries about 15 Å apart. r²SCAN relaxed its atoms (to 0.01 eV/Å, from a shaken start in place of the program's test for saddles) and its third vector, with the other two held at r²SCAN's bulk lattice. The boundary's energy is the bicrystal's excess over the perfect crystal, on the same k-points in the plane. The work of separation is the energy to part one boundary into two faces in the same repeat, so it has no plastic work and no larger reconstruction. The faces are as the cut leaves them, and may keep part of the boundary. r²SCAN relaxed the faces on a coarser mesh, and their energy is on the bicrystal's. The values in HSE06 and PBEsol are single points on r²SCAN's structures, scaled evenly to each method's own bulk volume. The bicrystal's mesh has 6 k-points (4 in HSE06), a Gaussian smearing of 0.01 eV is extrapolated to none, and the smooth cutoff's middle is 540 eV in r²SCAN, 510 eV in HSE06 and 510 eV in PBEsol. The search for lower electronic states was on for these energies.", "search": "Potentials only proposed the structures. 11,105 trials, many with annealing, varied the grains' slide and the boundary's number of atoms, in one coincidence cell alone, at the crystal's own composition. Most ran on the learned potential NEP89, and the learned potential PET-MAD ranked the best. The first two searches, which were independent, ended on the same energy. r²SCAN relaxed 4 candidates, and this is the lowest that ended soundly, or the simplest within 0.003 J/m² plus 0.7% of it. The cut is the weakest that the potential found among 38 from an anneal on formal charges.", "lab_check": "Too few measurements could be compared to pass or fail our energies of oxides' boundaries. The mean error of r²SCAN was 0.83 J/m² for 2 loosely measured polycrystals, MgO and Al₂O₃ (45% of their size). Two or three ordered boundaries stood for each.", "our_tests": "These are of samples from all our crystals. Of 62 boundaries searched again, about three times as long and from other seeds, 4 fell by 3 to 5% in energy and no other by over 1%. In 30, grains 1.7 times as thick changed the energy by 1.3% on average (at most 6.5%), and the excess volume by 0.03 Å (10% of its mean). Relaxing 13 again, with no symmetry and the program's own tolerances and test for saddles, left 12 within 0.5%, while one grain of the other transformed. On six, VASP's r²SCAN was within 3% of our DFT code's in the work of separation, and in the energy within 4%, or 0.003 J/m² for a twin of 0.02.", "doubts": ["Its work of separation is an upper bound, as a larger repeat or a further search may find a weaker cut.", "Some of these results are doubtful; see the notes after them."], "geometry": {"relation": "The upper grain is the lower one turned by 180° about the boundary's normal.", "disorientation_deg": 66, "lower_grain's_directions": {"x": "[101]"}, "r²SCAN_lattice_constants_A": [5.153, 5.225, 5.33], "r²SCAN_beta_deg": 99.4, "space_group": "P2₁/c", "in_series": ["twins by 180° about the boundary's normal"]}, "boundary_energy_J_m2": {"r²SCAN": 1.569, "HSE06": 1.555, "PBEsol": 1.486}, "work_of_separation_J_m2": {"r²SCAN": 1.45, "HSE06": 1.22, "PBEsol": 1.36}, "agreement": "The methods agree on the sign of the boundary's energy, and span 5% of r²SCAN's value. The methods agree on the sign of the work of separation, and span 16% of r²SCAN's value.", "r²SCAN_plain_faces": {"about": "r²SCAN relaxed the perfect crystal's slab, 14 Å thick or more and in its smallest repeat, at the flat cut on this plane that the potential found weakest. Where the grains' planes differ, it's the mean of their two slabs. Those faces may be polar, and then lie far above the reconstructed ones that a real crystal would have. The work to those faces is the work of that cleaving less the boundary's energy.", "work_of_cleaving_the_perfect_crystal_J_m2": 3.57, "work_of_separation_to_those_faces_J_m2": 2.0}, "r²SCAN_form": {"about": "A bond joins unlike atoms within 2.83 Å, so any between like atoms go uncounted. An atom is disturbed if its nearest shells, of twelve or more atoms, lie, as a root mean square, over a tenth of the shortest bond from their places in either grain. A hole's radius is the distance from its middle to the nearest nucleus. Counts are for one boundary.", "excess_volume_A3_per_A2": 0.29, "repeat_in_coincidence_cells": 1, "repeat's_area_A2": 64.8, "the_boundary's_plane_is": "no mirror or glide plane", "disturbed_atoms_per_nm2": 58.7, "net_bonds_missing_per_nm2": 3.1, "bonds_cut_in_separation_per_nm2": 20.1, "shortest_distances_A": {"bicrystal": {"O–O": 2.34, "O–Zr": 1.96, "Zr–Zr": 2.99}, "bulk": {"O–O": 2.55, "O–Zr": 2.05, "Zr–Zr": 3.35}}, "roomiest_hole's_radius_A": {"bicrystal": 2.27, "bulk": 2.04}}, "r²SCAN_sites": {"about": "The 12 most disturbed of the boundary's unlike sites, and then the bulk's. The bulk's charges and moments are each element's mean.", "columns": ["element", "height_over_the_boundary_A", "in_each_repeat", "bonds", "shortest_bond_A", "mean_bond_A", "voronoi_volume_A3", "bader_charge_e"], "rows": [["O", 0.49, 1, 3, 2.14, 2.17, 15.0, -1.31], ["Zr", -1.25, 1, 6, 1.96, 2.15, 10.5, 2.62], ["O", 2.14, 1, 3, 2.0, 2.08, 12.8, -1.28], ["O", 0.36, 1, 3, 2.03, 2.13, 13.8, -1.31], ["O", 0.43, 1, 3, 1.96, 2.22, 14.7, -1.29], ["O", -0.51, 1, 4, 2.11, 2.25, 12.4, -1.33], ["O", 0.47, 1, 3, 2.11, 2.12, 13.9, -1.3], ["Zr", 1.2, 1, 7, 2.07, 2.21, 10.7, 2.7], ["O", 0.45, 1, 4, 2.12, 2.24, 13.9, -1.37], ["Zr", -0.41, 1, 7, 2.01, 2.18, 9.7, 2.65], ["O", -0.83, 1, 3, 1.99, 2.04, 12.9, -1.29], ["O", -1.67, 1, 4, 2.08, 2.19, 12.4, -1.35], ["Zr", "bulk", null, 7, 2.05, 2.16, 9.4, 2.69], ["O", "bulk", null, 4, 2.15, 2.21, 12.5, -1.34], ["O", "bulk", null, 3, 2.05, 2.09, 13.5, -1.34]]}, "band_edges_eV": {"about": "The bicrystal's levels are of its sampled k-points alone, which can miss their extremes by tenths of an eV, and a level within about 0.05 eV of an edge can't be told from it. The grains' edges are the perfect crystal's, aligned by the potentials at the atoms in their middles, and where the grains differ, the edge nearer to midgap is taken, and their offset alone narrows the cell's gap. A level beyond its edge, or a gap wider than the crystal's, comes from that sampling or the thin grains, and means only that no level was found in the gap there.", "r²SCAN": {"gap": 3.89, "the_perfect_crystal's_gap": 4.15, "highest_filled_level_over_the_valence_edge": 0.02, "lowest_empty_level_over_the_conduction_edge": 0.13, "upper_grain's_edges_over_the_lower's": 0.37}, "HSE06": {"gap": 5.06, "the_perfect_crystal's_gap": 5.29, "highest_filled_level_over_the_valence_edge": 0.0, "lowest_empty_level_over_the_conduction_edge": 0.18, "upper_grain's_edges_over_the_lower's": 0.4}, "PBEsol": {"gap": 3.43, "the_perfect_crystal's_gap": 3.59, "highest_filled_level_over_the_valence_edge": 0.0, "lowest_empty_level_over_the_conduction_edge": 0.18, "upper_grain's_edges_over_the_lower's": 0.35}}, "r²SCAN_other_forms": [{"repeat_in_coincidence_cells": 1, "boundary_energy_J_m2": 1.591, "excess_volume_A3_per_A2": 0.28}], "r²SCAN_structure": {"about": "The relaxed bicrystal, in Cartesian Å. One boundary lies at z = 15.05, and the other at about -1.", "cell": [[6.782, 0.0, 0.0], [-0.274, 9.548, 0.0], [-0.098, -4.686, 30.099]], "atoms": ["Zr 4.89 0.86 0.26", "O 1.45 7.84 0.48", "O 4.69 2.99 0.68", "Zr 1.40 0.30 0.72", "O 1.98 2.43 0.80", "O 6.09 6.70 1.34", "O 3.49 0.22 1.54", "Zr 6.62 3.27 1.59", "O 3.33 6.02 1.64", "Zr 3.15 3.98 1.67", "O 1.16 4.77 1.68", "O 6.48 1.20 1.76", "Zr 1.39 6.80 2.22", "O 5.15 4.37 2.68", "O 1.10 9.01 2.79", "Zr 4.86 6.58 2.98", "O 5.05 8.59 3.40", "O 2.90 3.53 3.59", "Zr 3.36 -0.10 3.66", "O 0.13 2.77 3.73", "O 2.87 7.33 3.77", "Zr 6.67 0.57 3.82", "O 0.06 6.46 3.84", "O 4.69 1.47 3.99", "Zr 4.90 3.43 4.55", "O 1.88 1.04 4.76", "O 4.63 5.66 4.94", "Zr 1.61 3.24 5.21", "O 1.81 5.23 5.64", "O 6.45 0.26 5.82", "Zr -0.14 6.11 5.85", "O 3.64 -0.59 5.88", "Zr 3.13 6.81 5.95", "O 6.40 3.94 5.98", "O 3.56 3.10 6.09", "O 1.17 7.67 6.19", "Zr 1.65 0.10 6.70", "O 5.13 7.24 6.92", "O 1.38 2.30 7.14", "Zr 5.13 -0.10 7.36", "O 5.34 1.87 7.86", "O 2.95 6.44 7.97", "O 0.10 5.60 8.08", "Zr 3.38 2.74 8.11", "O 3.14 0.59 8.17", "Zr -0.14 3.44 8.21", "O 0.33 -0.26 8.24", "O 4.69 4.32 8.42", "Zr 4.90 6.31 8.85", "O 1.88 3.89 9.12", "O 4.90 -1.04 9.30", "Zr 1.61 6.12 9.51", "O 2.09 -1.47 10.07", "O 6.45 3.09 10.21", "Zr 0.12 -0.57 10.24", "O 3.64 2.22 10.29", "O 6.38 6.78 10.33", "Zr 3.42 0.10 10.40", "O 3.61 6.02 10.47", "O 1.46 0.96 10.66", "Zr 1.65 2.97 11.08", "O 5.41 0.54 11.27", "O 1.36 5.17 11.38", "Zr 5.12 2.74 11.84", "O 0.30 -1.20 12.30", "O 5.35 4.78 12.37", "Zr 3.36 5.56 12.39", "O 3.18 3.53 12.42", "Zr -0.11 6.28 12.47", "O 3.29 -0.22 12.52", "O 0.42 2.85 12.72", "O 4.53 7.12 13.26", "Zr 5.38 -0.30 13.34", "O 1.82 6.56 13.38", "O 5.06 1.71 13.58", "Zr 1.89 -0.86 13.80", "O 0.38 0.36 14.22", "O -0.17 6.99 14.54", "Zr 0.13 2.33 14.64", "O 5.06 -0.59 15.41", "O 3.40 5.40 15.44", "O 2.64 -1.54 15.48", "O 1.09 4.10 15.50", "O 5.28 3.38 15.52", "O 2.01 1.75 15.54", "Zr 4.76 6.94 15.56", "Zr 1.42 6.19 15.68", "Zr 3.29 3.31 16.25", "O 6.26 5.88 16.69", "O 6.53 1.68 17.00", "O 3.74 1.53 17.19", "Zr 6.48 3.81 17.20", "Zr 5.12 0.12 17.54", "Zr 1.70 0.95 17.57", "O 4.84 -2.04 17.64", "O 1.75 6.45 17.67", "O 0.36 -0.73 17.70", "O 1.73 3.15 17.86", "O 4.54 3.96 17.93", "Zr 0.07 -2.62 18.53", "O 3.08 -0.38 18.65", "O -0.02 4.71 19.08", "Zr 3.34 -2.48 19.14", "O 5.34 0.45 19.61", "O 1.34 1.35 19.74", "O 2.84 5.14 19.86", "O 5.04 6.42 19.94", "Zr 4.79 4.23 19.98", "O 1.37 -2.20 20.01", "Zr 1.56 3.54 20.02", "O 3.50 2.65 20.22", "Zr 3.34 0.63 20.55", "O 6.36 3.04 20.92", "O 3.58 -1.54 21.09", "Zr 6.59 0.86 21.23", "O 6.40 -1.11 21.88", "O 1.80 0.18 22.02", "Zr 1.59 -2.01 22.05", "O 1.74 3.85 22.07", "O 4.67 1.02 22.09", "Zr 5.09 -2.68 22.11", "O 4.60 4.68 22.14", "O 0.01 5.97 22.27", "Zr -0.18 4.01 22.93", "O 3.11 -3.14 23.07", "O 0.05 1.82 23.24", "Zr 3.07 4.23 23.61", "O 2.91 2.21 23.94", "Zr 4.85 1.32 24.14", "O 5.31 -2.49 24.15", "Zr 1.62 0.63 24.18", "O 1.37 -1.56 24.21", "O 3.57 -0.28 24.30", "O 5.07 3.52 24.42", "O 1.07 4.41 24.54", "Zr 3.34 -2.21 25.02", "O 6.43 0.15 25.08", "O 3.33 5.24 25.51", "Zr 6.61 -2.07 25.63", "O 1.87 0.91 26.22", "O 4.68 1.71 26.29", "O 6.32 -3.96 26.45", "O 4.66 -1.59 26.49", "O 1.84 -2.65 26.52", "Zr 4.71 3.92 26.59", "Zr 1.29 4.74 26.61", "Zr -0.07 1.05 26.96", "O 2.67 3.34 26.97", "O -0.12 3.19 27.16", "O 0.15 -1.02 27.47", "Zr 3.12 1.55 27.91", "Zr 4.99 -1.33 28.48", "Zr 1.65 -2.07 28.59", "O 4.40 3.11 28.62", "O 1.13 1.48 28.64", "O 5.32 0.76 28.65", "O 4.04 -3.15 28.68", "O 3.01 -0.54 28.72", "O 1.62 -4.10 28.75", "Zr 6.28 2.53 29.52", "O 6.58 -2.12 29.62", "O 6.03 4.51 29.94"]}, "notes_on_the_results": {"doubts": ["Few or none of the search's random starts led straight to this form, so a lower one may well exist."]}, "run_times": ["search for the boundary's low forms, on the learned potential NEP89 (in LAMMPS) and the learned potential PET-MAD, 6 runs: 1,771 to 2,442 s each on 16 vCPUs (AMD EPYC, Intel Xeon).", "r²SCAN relaxation of the bulk, in our DFT code (12 atoms): 24 s on 16 vCPUs (AMD EPYC).", "r²SCAN relaxation of one form of the boundary, with single points of it and of the perfect crystal, in our DFT code, 4 runs (162 to 174 atoms): 16 to 26 s each on one H100.", "r²SCAN single points of the bicrystal and the perfect crystal, in our DFT code, 2 runs (162 to 174 atoms): 24 to 27 s each on one H100.", "search for the weakest cut, on the learned potential PET-MAD (162 atoms): 317 s on 16 vCPUs (AMD EPYC).", "r²SCAN relaxation and single point of the cleaved cell, in our DFT code, 4 runs (84 to 162 atoms): 19 to 32 s each on one H100.", "search for the weakest cut, by annealing on formal charges and then on the learned potential PET-MAD (162 atoms): 237 s on 16 vCPUs (AMD EPYC).", "HSE06 relaxation of the bulk, in our DFT code (12 atoms): 101 s on 16 vCPUs (AMD EPYC).", "HSE06 single points of the bicrystal and the perfect crystal, in our DFT code (162 atoms): 76 s on one H100.", "HSE06 single point of the cleaved cell, in our DFT code (162 atoms): 64 s on one H100.", "PBEsol relaxation of the bulk, in our DFT code (12 atoms): 20 s on 16 vCPUs (AMD EPYC).", "PBEsol single points of the bicrystal and the perfect crystal, in our DFT code (162 atoms): 16 s on one H100.", "PBEsol single point of the cleaved cell, in our DFT code (162 atoms): 14 s on one H100.", "search for the perfect crystal's weakest flat cut, on the learned potential PET-MAD (84 atoms): 212 s on 8 vCPUs (AMD EPYC)."]}